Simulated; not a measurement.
{"material": "HfSe₃ on HfS₃", "family": "stacked monolayers of unlike semiconductors", "design": {"first": "HfS3", "second": "HfSe3"}, "what": "The band offsets of one monolayer on another. The barrier for an electron is the second sheet's conduction edge less the first's, and for a hole the first's valence edge less the second's. Where a sheet's two faces are of different elements, the one named last faces the other sheet. A polar sheet's free structure may be given either way up. No sheet's stability was tested. Structures are Cartesian, in Å.", "method": "Each free sheet is relaxed in r²SCAN+rVV10 within its structure type, after a rough relaxation in PBEsol. Its band edges against the vacuum are HSE06's, with r²SCAN's shift by spin–orbit coupling. A slightly strained common cell, relaxed in r²SCAN+rVV10, adds the dipole that joining makes. It stands for a twisted or incommensurate stack, on which the spacing and binding depend. The sheets' mixing of states and screening of each other are left out, as are excitons, and an alloy is one ordered cell. All is in VASP, without spin polarisation.", "check_against_measurements": {"summary": "No barrier for electrons was scored against a measurement in this family. Five between dichalcogenides of Mo, W or Pt were missed by 0.07 eV on average (Baranowski 2017, Li 2021, Catanzaro 2023, Zhao 2024, Zhang 2025). The one that was found for another sheet, from MoS₂ into BN, is converted from two measurements for holes that disagree (Xing 2020, Huberich 2026), and the calculation is 1.3 eV under their mean. The barrier for holes failed its check, mostly through doubtful measurements that it missed by up to 2.8 eV, as from WSe₂ into SnS₂ (Zribi 2019). It was 0.4 to 0.5 eV too small into BN from three dichalcogenides (Ulstrup 2019, Sushko 2020, Magorrian 2022), and 0.4 too large from MoSe₂ into PbI₂ (Xiao 2020). From WS₂ into GaS it is 0.97 eV, against 0.58 for stoichiometric GaS and 0.92 for a sulphur-poor film (Lu 2021). The least change below is a guess from those misses. No binding energy was checked.", "properties": {"barrier for electrons": {"bar": "unchecked", "least_change_taken_as_resolved": "0.6 eV"}}, "failed": {"barrier for holes": "an error in a change of 1.12 eV, against a bar of 0.35 and 1.07 for predicting no change, mostly through three doubtful measurements among nine"}}, "caution": "Some of these results are doubtful; see the notes after them.", "first": {"name": "HfS3", "formula": "HfS3", "structure_type": "chains of trigonal prisms, like ZrSe₃", "edges_against_the_facing_vacuum_eV": {"r2SCAN": {"valence": -6.212, "conduction": -4.74}, "HSE06": {"valence": -6.55, "conduction": -4.603}, "HSE06_with_spin_orbit_shift": {"valence": -6.542, "conduction": -4.604}}, "edges_in_this_cell's_zone": ["0.25 Å⁻¹ from Γ", "Γ"], "gap_eV": 1.937, "least_direct_gap_eV": 1.941, "vacuum_rise_from_far_to_facing_side_eV": 0.0, "before_relaxing": {"symbols": ["Hf", "Hf", "S", "S", "S", "S", "S", "S"], "cell": [[3.627681, 0.0, 0.0], [0.0, 5.182528, 0.0], [0.0, 0.0, 19.890601]], "positions": [[2.720761, 0.718521, 11.319666], [0.90692, 3.279243, 8.570935], [0.90692, 4.841576, 12.849191], [0.90692, 0.702165, 9.474437], [2.720761, 3.295599, 10.416165], [0.90692, 1.742153, 12.890601], [2.720761, 2.255611, 7.0], [2.720761, 4.338716, 7.041411]]}, "relaxed": {"symbols": ["Hf", "Hf", "S", "S", "S", "S", "S", "S"], "cell": [[3.589597, 0.0, 0.0], [0.0, 5.108571, 0.0], [0.0, 0.0, 19.871308]], "positions": [[2.692198, 0.693097, 11.312253], [0.897399, 3.247617, 8.559054], [0.897399, 4.76112, 12.862485], [0.897399, 0.693672, 9.459936], [2.692198, 3.247043, 10.411372], [0.897399, 1.72512, 12.871308], [2.692198, 2.215595, 7.0], [2.692198, 4.288166, 7.008822]]}}, "second": {"name": "HfSe3", "formula": "HfSe3", "structure_type": "chains of trigonal prisms, like ZrSe₃", "edges_against_the_facing_vacuum_eV": {"r2SCAN": {"valence": -5.581, "conduction": -4.835}, "HSE06": {"valence": -5.812, "conduction": -4.623}, "HSE06_with_spin_orbit_shift": {"valence": -5.667, "conduction": -4.614}}, "edges_in_this_cell's_zone": ["Γ", "0.60 Å⁻¹ from Γ"], "gap_eV": 1.053, "least_direct_gap_eV": 1.245, "vacuum_rise_from_far_to_facing_side_eV": 0.0, "before_relaxing": {"symbols": ["Se", "Hf", "Se", "Se", "Hf", "Se", "Se", "Se"], "cell": [[3.7495, 0.0, 0.0], [0.0, 5.448172, 0.0], [0.0, 0.0, 20.192354]], "positions": [[2.812125, 4.730988, 7.0], [0.937375, 3.537263, 8.615598], [2.812125, 2.343537, 7.0], [2.812125, 3.537263, 10.597301], [2.812125, 0.813177, 11.576756], [0.937375, 0.813177, 9.595053], [0.937375, 5.067623, 13.192354], [0.937375, 2.006902, 13.192354]]}, "relaxed": {"symbols": ["Se", "Hf", "Se", "Se", "Hf", "Se", "Se", "Se"], "cell": [[3.722391, 0.0, 0.0], [0.0, 5.417273, 0.0], [0.0, 0.0, 20.156427]], "positions": [[2.791793, 4.696473, 7.0], [0.930598, 3.517202, 8.612925], [2.791793, 2.337931, 7.0], [2.791793, 3.517202, 10.576239], [2.791793, 0.808565, 11.543501], [0.930598, 0.808565, 9.580187], [0.930598, 5.046568, 13.156427], [0.930598, 1.987836, 13.156427]]}}, "alignment": "type I, with both carriers lowest in HfSe₃", "barriers_from_first_into_second_eV": {"electron": -0.02, "hole": -0.864}, "stack": {"principal_strains": [[0.0054, -0.0237], [0.0255, -0.0053]], "spacing_A": 3.49, "rigid_binding_meV_per_A2": 16.41, "rise_of_second_sheet_by_the_dipole_eV": -0.01, "before_relaxing": {"symbols": ["Hf", "Hf", "S", "S", "S", "S", "S", "S", "Hf", "Hf", "S", "S", "S", "S", "S", "S", "Hf", "Hf", "S", "S", "S", "S", "S", "S", "Hf", "Hf", "S", "S", "S", "S", "S", "S", "Hf", "Hf", "S", "S", "S", "S", "S", "S", "Hf", "Hf", "S", "S", "S", "S", "S", "S", "Hf", "Hf", "S", "S", "S", "S", "S", "S", "Hf", "Hf", "S", "S", "S", "S", "S", "S", "Se", "Hf", "Se", "Se", "Hf", "Se", "Se", "Se", "Se", "Hf", "Se", "Se", "Hf", "Se", "Se", "Se", "Se", "Hf", "Se", "Se", "Hf", "Se", "Se", "Se", "Se", "Hf", "Se", "Se", "Hf", "Se", "Se", "Se", "Se", "Hf", "Se", "Se", "Hf", "Se", "Se", "Se", "Se", "Hf", "Se", "Se", "Hf", "Se", "Se", "Se", "Se", "Hf", "Se", "Se", "Hf", "Se", "Se", "Se"], "cell": [[11.689909, 0.0, 0.0], [-1.806744, 12.317767, 0.0], [0.0, 0.0, 29.366735]], "positions": [[5.875769, 2.067814, 11.312253], [4.520608, 11.305927, 8.559054], [3.855503, 9.93742, 12.862485], [7.449676, 1.297434, 9.459936], [2.946699, 12.076307, 10.411372], [6.996409, 0.3648, 12.871308], [5.206711, 0.691174, 7.0], [2.489181, 11.134925, 7.008822], [4.972396, 8.226698, 11.312253], [5.42398, 5.147044, 8.559054], [4.758875, 3.778537, 12.862485], [6.546304, 7.456317, 9.459936], [3.850072, 5.917423, 10.411372], [6.093037, 6.523683, 12.871308], [4.303339, 6.850057, 7.0], [3.392553, 4.976042, 7.008822], [2.727448, 3.607535, 11.312253], [3.179032, 0.527881, 8.559054], [0.707182, 11.477141, 12.862485], [4.301356, 2.837155, 9.459936], [1.605123, 1.298261, 10.411372], [3.848089, 1.904521, 12.871308], [2.058391, 2.230895, 7.0], [1.147605, 0.356879, 7.008822], [1.824076, 9.766419, 11.312253], [2.27566, 6.686765, 8.559054], [1.610555, 5.318257, 12.862485], [3.397984, 8.996038, 9.459936], [0.701751, 7.457144, 10.411372], [2.944717, 8.063404, 12.871308], [1.155018, 8.389778, 7.0], [0.244232, 6.515762, 7.008822], [-0.420872, 5.147256, 11.312253], [0.030711, 2.067602, 8.559054], [11.055515, 0.699095, 12.862485], [1.153036, 4.376875, 9.459936], [10.146712, 2.837982, 10.411372], [0.699769, 3.444242, 12.871308], [10.599979, 3.770616, 7.0], [9.689193, 1.8966, 7.008822], [9.024089, 0.528093, 11.312253], [7.668928, 9.766206, 8.559054], [7.003823, 8.397699, 12.862485], [8.791252, 12.07548, 9.459936], [6.09502, 10.536586, 10.411372], [8.337985, 11.142846, 12.871308], [6.548287, 11.46922, 7.0], [5.637501, 9.595204, 7.008822], [-1.324244, 11.30614, 11.312253], [-0.872661, 8.226486, 8.559054], [10.152143, 6.857978, 12.862485], [0.249664, 10.535759, 9.459936], [9.24334, 8.996865, 10.411372], [-0.203603, 9.603125, 12.871308], [9.696607, 9.929499, 7.0], [8.785821, 8.055483, 7.008822], [8.120717, 6.686977, 11.312253], [8.5723, 3.607323, 8.559054], [7.907195, 2.238816, 12.862485], [9.694625, 5.916596, 9.459936], [6.998392, 4.377703, 10.411372], [9.241357, 4.983963, 12.871308], [7.451659, 5.310336, 7.0], [6.540873, 3.436321, 7.008822], [7.473112, 6.56302, 22.366735], [6.903208, 8.70576, 20.75381], [5.179531, 7.32914, 22.366735], [6.326321, 6.94608, 18.790496], [3.692287, 7.82592, 17.823234], [4.269174, 9.585601, 19.786548], [8.390452, 8.20898, 16.210308], [5.415965, 9.202541, 16.210308], [1.051271, 4.803339, 22.366735], [0.481367, 6.946079, 20.75381], [10.447598, 5.569459, 22.366735], [-0.09552, 5.186399, 18.790496], [8.960355, 6.066239, 17.823234], [9.537242, 7.82592, 19.786548], [1.96861, 6.449299, 16.210308], [10.684032, 7.44286, 16.210308], [6.319338, 3.043658, 22.366735], [5.749434, 5.186398, 20.75381], [4.025756, 3.809778, 22.366735], [5.172547, 3.426718, 18.790496], [2.538513, 4.306558, 17.823234], [3.1154, 6.066239, 19.786548], [7.236677, 4.689618, 16.210308], [4.262191, 5.683179, 16.210308], [11.587405, 1.283977, 22.366735], [11.017501, 3.426717, 20.75381], [9.293824, 2.050097, 22.366735], [10.440614, 1.667037, 18.790496], [7.80658, 2.546877, 17.823234], [8.383467, 4.306558, 19.786548], [0.814836, 2.929937, 16.210308], [9.530258, 3.923498, 16.210308], [3.358819, 11.842063, 22.366735], [4.59566, 1.667036, 20.75381], [2.871982, 0.290416, 22.366735], [2.212028, 12.225123, 18.790496], [1.384739, 0.787196, 17.823234], [1.961626, 2.546877, 19.786548], [6.082903, 1.170256, 16.210308], [3.108417, 2.163817, 16.210308], [8.626887, 10.082382, 22.366735], [8.056983, 12.225122, 20.75381], [6.333305, 10.848502, 22.366735], [7.480096, 10.465442, 18.790496], [4.846062, 11.345282, 17.823234], [7.229693, 0.787196, 19.786548], [9.544226, 11.728342, 16.210308], [8.376484, 0.404136, 16.210308], [2.205045, 8.322701, 22.366735], [1.635141, 10.465441, 20.75381], [-0.088537, 9.088821, 22.366735], [1.058254, 8.705761, 18.790496], [10.114129, 9.585601, 17.823234], [-0.998893, 11.345282, 19.786548], [3.122384, 9.968661, 16.210308], [0.147898, 10.962222, 16.210308]]}, "relaxed": {"symbols": ["Hf", "Hf", "S", "S", "S", "S", "S", "S", "Hf", "Hf", "S", "S", "S", "S", "S", "S", "Hf", "Hf", "S", "S", "S", "S", "S", "S", "Hf", "Hf", "S", "S", "S", "S", "S", "S", "Hf", "Hf", "S", "S", "S", "S", "S", "S", "Hf", "Hf", "S", "S", "S", "S", "S", "S", "Hf", "Hf", "S", "S", "S", "S", "S", "S", "Hf", "Hf", "S", "S", "S", "S", "S", "S", "Se", "Hf", "Se", "Se", "Hf", "Se", "Se", "Se", "Se", "Hf", "Se", "Se", "Hf", "Se", "Se", "Se", "Se", "Hf", "Se", "Se", "Hf", "Se", "Se", "Se", "Se", "Hf", "Se", "Se", "Hf", "Se", "Se", "Se", "Se", "Hf", "Se", "Se", "Hf", "Se", "Se", "Se", "Se", "Hf", "Se", "Se", "Hf", "Se", "Se", "Se", "Se", "Hf", "Se", "Se", "Hf", "Se", "Se", "Se"], "cell": [[11.689909, 0.0, 0.0], [-1.806744, 12.317767, 0.0], [0.0, 0.0, 29.537528]], "positions": [[5.879136, 2.072096, 11.335308], [4.520375, 11.306169, 8.583418], [3.85825, 9.937248, 12.889825], [7.450855, 1.298896, 9.463257], [2.948509, 12.077957, 10.45409], [6.997042, 0.364191, 12.901482], [5.205748, 0.686306, 7.000003], [2.488242, 11.140145, 7.011026], [4.971943, 8.223509, 11.334843], [5.423632, 5.1472, 8.583035], [4.757524, 3.766547, 12.928185], [6.54552, 7.456977, 9.461671], [3.852202, 5.918659, 10.457012], [6.096515, 6.531502, 12.928309], [4.302357, 6.845304, 7.0], [3.391864, 4.981241, 7.011053], [2.730709, 3.609328, 11.333723], [3.17944, 0.528127, 8.58431], [0.708852, 11.473169, 12.903362], [4.302878, 2.837711, 9.464567], [1.604409, 1.297365, 10.455942], [3.851567, 1.900468, 12.898144], [2.057127, 2.226931, 7.001919], [1.149029, 0.361775, 7.01064], [1.822791, 9.763121, 11.337127], [2.276445, 6.687582, 8.583793], [1.608561, 5.307548, 12.913113], [3.397634, 8.995017, 9.465224], [0.702844, 7.457392, 10.457281], [2.949731, 8.072534, 12.934755], [1.153833, 8.38603, 7.001786], [0.246107, 6.520645, 7.0107], [-0.421756, 5.14878, 11.330258], [0.031023, 2.066383, 8.584492], [11.053263, 0.693139, 12.916143], [1.156656, 4.377741, 9.463144], [10.14555, 2.837658, 10.454608], [0.695036, 3.444868, 12.896552], [10.601676, 3.764632, 7.002635], [9.691111, 1.900459, 7.010303], [9.024922, 0.530777, 11.336994], [7.669509, 9.766287, 8.582336], [7.000667, 8.398633, 12.898566], [8.790874, 12.074839, 9.464918], [6.096815, 10.536334, 10.452581], [8.33384, 11.148291, 12.922191], [6.546782, 11.463887, 7.001499], [5.637332, 9.598863, 7.012515], [-1.326178, 11.304639, 11.338016], [-0.872285, 8.225676, 8.584342], [10.148706, 6.854237, 12.896922], [0.251269, 10.535679, 9.466189], [9.24311, 8.996654, 10.454737], [-0.203816, 9.610465, 12.931255], [9.698685, 9.923564, 7.002929], [8.787881, 8.059555, 7.010309], [8.117287, 6.687583, 11.332207], [8.572646, 3.606853, 8.581988], [7.902351, 2.230481, 12.92749], [9.692423, 5.916407, 9.460751], [6.999126, 4.37773, 10.454524], [9.237536, 4.989861, 12.910561], [7.449751, 5.305175, 7.001456], [6.540725, 3.440065, 7.012331], [7.44809, 6.573768, 22.536821], [6.903419, 8.705501, 20.919151], [5.206538, 7.317934, 22.536847], [6.327246, 6.947073, 18.953278], [3.694273, 7.824033, 18.018211], [4.270412, 9.586233, 19.981086], [8.421316, 8.192722, 16.388871], [5.383788, 9.215239, 16.383728], [1.025769, 4.816604, 22.537265], [0.480846, 6.946275, 20.920087], [10.472565, 5.557228, 22.53643], [-0.096218, 5.186736, 18.957109], [8.959333, 6.066163, 18.01669], [9.535458, 7.824278, 19.983006], [1.990494, 6.442287, 16.412432], [-1.023009, 7.457474, 16.415702], [6.293599, 3.05535, 22.53631], [5.750233, 5.186775, 20.918586], [4.052247, 3.799226, 22.536004], [5.173079, 3.428, 18.953622], [2.539266, 4.30848, 18.021679], [3.116774, 6.067211, 19.983916], [7.267332, 4.674849, 16.383016], [4.230758, 5.697155, 16.386001], [-0.128287, 1.296088, 22.536673], [11.018133, 3.426815, 20.919882], [9.319447, 2.03842, 22.536137], [10.440154, 1.667331, 18.956223], [7.80619, 2.548728, 18.015454], [8.38369, 4.306487, 19.980836], [0.834815, 2.916103, 16.419022], [9.509387, 3.932773, 16.405323], [3.332852, 11.854051, 22.535699], [4.59562, 1.668, 20.918887], [2.898104, 0.279166, 22.536093], [2.213429, 12.225033, 18.95536], [1.38516, 0.787505, 18.025609], [1.962929, 2.547824, 19.986369], [6.108495, 1.161266, 16.394091], [3.080442, 2.17903, 16.406597], [8.600535, 10.093575, 22.537292], [8.056663, 12.224909, 20.919633], [6.358607, 10.83662, 22.537321], [7.479395, 10.465861, 18.954519], [4.846907, 11.345284, 18.014542], [7.229682, 0.786941, 19.979738], [9.572011, 11.714528, 16.405219], [8.351535, 0.417719, 16.394269], [2.179206, 8.33454, 22.536187], [1.634671, 10.4656, 20.919581], [-0.0629, 9.077435, 22.537528], [1.057859, 8.704588, 18.957643], [10.111141, 9.584689, 18.022727], [-1.000566, 11.344219, 19.985404], [3.140934, 9.958024, 16.410927], [0.125267, 10.972938, 16.422682]]}}, "notes_on_the_results": {"warnings": ["One barrier is too near zero for this method to settle the type of alignment."]}, "run_times": ["r²SCAN+rVV10 relaxation of a free sheet in VASP, on 9×6 k-points, 2 runs (8 atoms): 1,278 to 1,474 s each on 16 vCPUs (AMD EPYC, Intel Xeon).", "r²SCAN and HSE06 bands of a free sheet in VASP, on 14×10 k-points (8 atoms): 429 s on 60 vCPUs (Intel Xeon).", "r²SCAN bands of a free sheet with spin–orbit coupling in VASP, on 14×10 k-points (8 atoms): 334 s on 60 vCPUs (AMD EPYC).", "r²SCAN and HSE06 bands of a free sheet in VASP, on 12×10 k-points (8 atoms): 581 s on 60 vCPUs (AMD EPYC).", "r²SCAN bands of a free sheet with spin–orbit coupling in VASP, on 12×10 k-points (8 atoms): 486 s on 60 vCPUs (Intel Xeon).", "r²SCAN+rVV10 search for the stack's spacing in VASP, on 2×2 k-points (120 atoms): 2,363 s on 60 vCPUs (AMD EPYC).", "r²SCAN+rVV10 relaxation of the stack in VASP, on 2×2 k-points (120 atoms): 3,830 s on 60 vCPUs (AMD EPYC).", "r²SCAN+rVV10 energy and dipole of the stack in VASP, on 2×2 k-points (120 atoms): 1,480 s on 60 vCPUs (Intel Xeon).", "r²SCAN+rVV10 energy and dipole of the stack's lower sheet in VASP, on 2×2 k-points (64 atoms): 1,205 s on 60 vCPUs (AMD EPYC).", "r²SCAN+rVV10 energy and dipole of the stack's upper sheet in VASP, on 2×2 k-points (56 atoms): 1,207 s on 60 vCPUs (AMD EPYC)."]}